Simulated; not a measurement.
{"fragment": "CHCO", "formula": "C2HO", "face": "Cu(111)", "about": "Part of a network of reactions for the thermal atomic layer deposition of Cu on itself. The slab was cut from the crystal at rev-vdW-DF2's lattice (a = 3.608 Å), and is 6.2 Å thick, with its lowest 50% of atoms held. In rev-vdW-DF2's tests of this slab with Cl, CO and an adatom, a finer k-mesh than the energies' moved an energy of adsorption by up to 0.02 eV (1.4%), a wider cell (where the site was the same) by 0.03 eV (2.2%), and more held layers by 0.04 eV (3.0%), where the percentages are of those energies' mean size.", "method": "Plane-wave PAW DFT. rev-vdW-DF2 made the structures and vibrations, from starts that learned potentials proposed, and r²SCAN+rVV10, optB88-vdW and RPBE are single points on those structures. optB88-vdW is close kin to rev-vdW-DF2, so their agreement shows little, and RPBE has no dispersion, so it binds large fragments too weakly. A star marks what is adsorbed. Each fragment is alone in its cell on a clean face, where a film that grows is crowded and rough. Energies are electronic, with no zero-point energy unless they say so. The slab is Cu64, with its lowest 32 atoms held, in a cell of 0.90 nm² by 22.5 Å, with a dipole correction. Its k-mesh is 2×2 shifted for structures and 4×4 shifted for energies, which are extrapolated from a Gaussian smearing of 0.2 eV. Each energy had a search for lower electronic states. rev-vdW-DF2's also tested for a magnet, and the other methods have spin only where it found one. Free molecules and solids were relaxed in rev-vdW-DF2 too, in cells and meshes of their own, and each method has one cutoff for them and the slab. Atoms count as bonded within 1.22 times the sum of their covalent radii plus 0.1 Å, and hollows of different stacking aren't told apart. Wavenumbers are with the slab held still, so by the reduced mass the stretch of a bond to one of its atoms is too low, by up to about half where that atom is much the lighter.", "search": "The learned potential PET-MAD relaxed 112 starts, which were made by docking it at random sites. It then tried 64 changes to the lowest. Another learned potential relaxed 144 more starts. DFT relaxed 3 of the proposed structures.", "known_errors": ["Against 9 binding energies of H, O and small molecules on Ru, Rh and Ir, derived from measurements, the mean absolute error was 0.33 eV (29% of the mean size) in rev-vdW-DF2, 0.49 (43%) in r²SCAN+rVV10, 0.33 (29%) in optB88-vdW and 0.29 (25%) in RPBE. In rev-vdW-DF2, all of them were too strong. RPBE's error is mostly that of NH₃ and two alkanes, which it binds too weakly or not at all. In rev-vdW-DF2, 7 differences between them of over 0.2 eV (0.61 on average) were 25% off, and 100% had the right sign. So rev-vdW-DF2 missed our pass mark (0.2 eV and 25%, with differences under 50% off and 85% right in sign). Trends between faces are barely tested. No measured case had a halogen, a precursor or a large ligand, or was on Mo or a compound.", "A random 75 early fragments were searched again, about three times as hard and from another seed. In rev-vdW-DF2 that found a state over 0.1 eV lower (3% of a mean formation energy) in 6 of them, by at most 0.8 eV. The larger ones among them had had about 50 to 65 starts on PET-MAD, where later ones have 112."], "formation_energy_eV": {"reaction": "2 CH4(g) + H2O(g) → CHCO* + 4.5 H2(g)", "rev-vdW-DF2": 3.58, "r²SCAN+rVV10": 3.78, "optB88-vdW": 3.49, "RPBE": 4.25, "range": "0.76 eV, 20% of their mean size (0.29 eV without RPBE)", "signs": "agree"}, "in_rev-vdW-DF2": {"bonded": "C to 2 Cu", "bonds_to_the_slab_Å": {"C1–Cu(s)": [2.06, 2.06]}, "own_bonds_Å": {"C1–H2": 1.1, "C1–C3": 1.33, "C3–O4": 1.17}, "bader_charge_e": -0.37, "bader_charges_e": {"C1": -0.19, "H2": 0.09, "C3": 0.82, "O4": -1.09}, "work_function_eV": {"clean": 5.02, "with_it": 4.95}, "d_band_centre_of_the_bonded_atoms_when_clean_eV": -2.44, "largest_move_of_a_slab_atom_Å": 0.12, "wavenumbers_cm-1": "40 47 95 234 322 531 541 547 1010 1157 2070 2996", "poses_and_their_eV_above_it_on_the_structures_mesh": [["C to 2 Cu", 0.0], ["C to 2 Cu", 0.03]], "structure_Å": "C1 0.00 0.00 1.69; H2 0.83 -0.48 2.21; C3 -0.91 0.53 2.50; O4 -1.72 1.00 3.20; Cu(s) -0.92 -0.96 0.11; Cu(s) 0.37 1.28 0.11"}, "run_times": ["a search for a fragment's poses with the learned potential PET-MAD (68 atoms): 314 s on 16 vCPUs (AMD EPYC).", "relaxations with a learned potential, and not DFT (68 atoms): 8 s on one shared H100.", "rev-vdW-DF2 relaxation of a slab, 4 runs (64 to 68 atoms): 33 to 137 s each on 16 vCPUs (AMD EPYC, Intel Xeon).", "rev-vdW-DF2 single point on a slab, with a search for lower electronic states, 3 runs (64 to 68 atoms): 61 to 1,118 s each on 16 vCPUs (AMD EPYC, Intel Xeon).", "r²SCAN+rVV10 single point on a slab, with a search for lower electronic states, 2 runs (64 to 68 atoms): 156 to 188 s each on 16 vCPUs (AMD EPYC, Intel Xeon).", "optB88-vdW single point on a slab, with a search for lower electronic states, 2 runs (64 to 68 atoms): 51 to 127 s each on 16 vCPUs (AMD EPYC, Intel Xeon).", "RPBE single point on a slab, with a search for lower electronic states, 2 runs (64 to 68 atoms): 42 to 49 s each on 16 vCPUs (AMD EPYC).", "rev-vdW-DF2 force constants of an adsorbate by finite differences in the DFT code (68 atoms): 270 s on 16 vCPUs (AMD EPYC)."]}